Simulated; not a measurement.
{"material": "amorphous Zn₇₀Sn₂₁W₉ oxide", "family": "amorphous oxide semiconductors", "design": {"base": "Zn", "second": "W", "second_percent": 9, "third": "Sn", "third_percent": 21, "fourth": null, "fourth_percent": 0}, "nominal_atomic_percent": {"O": 58.16, "Sn": 8.79, "W": 3.77, "Zn": 29.29}, "method": "One cell of this glass, which learned potentials quenched from the melt and DFT then relaxed. One cell's values scatter about the glass's. Springs kept the hot anions from pairing. So fast a quench leaves more disorder than a real glass has, and the composition may really crystallise or unmix. VASP then calculated the cells in r²SCAN+rVV10 at one k-point, without spin. A cell counts as relaxed if no force is over 0.15 eV/Å. A learned potential proposes how the ions follow a strain or a field, and directions in which it slides are pinned. That can leave one cell's modulus a fifth too high. The moduli are Voigt's averages, an upper bound. Neighbours are counted within 1.32 times the cation's usual distance to its three nearest anions, and their means are over the cations. The mean bond length averages each kind of bond's median. The formation energy is from the elements' crystals and molecules, whose runs had their own cutoff and k-meshes, with no correction. The electrons' responses are plain r²SCAN's. ε∞ is from our DFT code, by perturbation theory on a 3×3×3 mesh, with the cells as VASP had relaxed them. The ions' part of κ is VASP's, with Born charges from a finite field at one k-point. The spectrum is VASP's, of independent electrons on a 3×3×3 mesh, with the empty bands raised by HSE06's shift. Tauc's line is fitted where α is 30,000 to 200,000 per cm, and no gap is given where it ends well below the cells' lowest transitions. The index is at 633 nm, from our DFT code's ε∞, with that spectrum's dispersion.", "check_against_measurements": {"summary": "Against measurements on dense films and bulk glasses of oxides and oxynitrides, this method's mean error, and its root-mean-square error in a change, were: density 1% low and 5% (45 cases); Young's modulus 18% low and 21% (29 cases); index 1% high and 3% (34 cases); dielectric constant κ 3% low and 37% (76 cases); Tauc gap 13% low and 23% (31 cases, and 1 with no value). Over amorphous materials of all sorts, they were 1% high and 2% for 50 bond lengths, and 1% high and 13% for 53 coordination numbers. No formation energy or thermal conductivity was compared. Those cases had ε∞ from VASP's finite field at one k-point, so the index and κ with our DFT code's ε∞ haven't been compared with measurements.", "properties": {"density": {"bar": "met", "least_change_taken_as_resolved": "12%"}, "Young's modulus": {"bar": "missed, with an error in a change of 21% (23% among films), against a bar of 11% and 64% for predicting no change", "least_change_taken_as_resolved": "26%"}, "refractive index": {"bar": "missed, with an error in a change of 4.1% among films, against a bar of 3.5% and 19% for predicting no change", "least_change_taken_as_resolved": "7%"}, "dielectric constant κ": {"bar": "missed, with an error in a change of 37% (45% among films), against a bar of 15% and 90% for predicting no change", "least_change_taken_as_resolved": "57%"}, "mean bond length": {"bar": "missed, with an error in a change of 2.7% among films, against a bar of 2% and 22% for predicting no change", "least_change_taken_as_resolved": "4%"}, "mean coordination number": {"bar": "missed, with an error in a change of 13% (15% among films), against a bar of 10% and 69% for predicting no change", "least_change_taken_as_resolved": "17%"}}}, "atoms_in_the_cell": {"O": 56, "Sn": 9, "W": 3, "Zn": 29}, "density_g_per_cm3": 6.116, "youngs_modulus_gpa": 90.332, "mean_coordination": 4.634, "mean_bond_length_angstrom": 1.999, "formation_energy_ev_per_atom": -1.682, "static_dielectric_constant": 14.466, "refractive_index": 2.124, "bulk_modulus_gpa": 64.629, "shear_modulus_gpa": 35.646, "electronic_dielectric_constant": 4.28, "hse06_gap_between_levels_at_gamma_ev": 2.662, "failures": [], "structure_from_the_learned_potential": {"cubic_cell_side_angstrom": 10.74, "positions_angstrom": {"O": [[5.456, 4.369, 5.994], [1.031, 3.381, 7.999], [10.712, 0.57, 10.69], [6.7, 4.881, 0.503], [3.414, 0.64, 0.406], [9.033, 10.073, 1.612], [0.442, 7.896, 4.795], [3.96, 7.016, 9.883], [3.069, 9.133, 6.724], [4.42, 9.0, 1.989], [1.574, 2.767, 5.187], [1.275, 4.755, 3.009], [5.854, 7.344, 7.172], [2.705, 9.127, 4.197], [4.411, 0.651, 3.842], [3.319, 5.663, 7.409], [5.418, 7.46, 4.435], [7.749, 5.858, 5.691], [0.908, 8.233, 7.412], [10.044, 7.656, 0.896], [6.292, 7.399, 10.214], [8.34, 3.863, 7.384], [4.437, 9.987, 8.801], [1.0, 9.66, 1.98], [8.454, 8.526, 4.855], [0.165, 5.539, 6.138], [9.759, 4.532, 1.149], [6.827, 2.096, 6.072], [5.958, 5.141, 8.778], [1.536, 0.542, 8.401], [6.602, 10.397, 0.115], [5.794, 2.053, 1.281], [3.719, 3.112, 2.888], [4.756, 5.73, 1.699], [0.83, 10.684, 5.654], [1.356, 3.062, 0.097], [7.247, 7.686, 1.994], [5.673, 9.912, 5.681], [0.577, 1.971, 2.396], [8.905, 0.568, 7.575], [3.109, 5.944, 4.652], [8.924, 7.456, 7.22], [8.6, 2.218, 1.924], [9.173, 3.361, 4.585], [9.425, 6.11, 3.382], [6.876, 10.508, 3.229], [1.877, 6.837, 1.534], [5.945, 2.012, 8.735], [8.891, 2.661, 9.88], [3.751, 1.703, 6.564], [0.941, 6.153, 9.225], [6.803, 4.448, 3.427], [8.737, 6.162, 9.5], [9.899, 9.17, 9.578], [3.769, 4.41, 10.205], [1.663, 9.039, 10.362]], "Sn": [[10.171, 7.412, 8.72], [4.688, 9.362, 3.932], [7.842, 2.046, 8.155], [0.12, 6.074, 2.027], [10.232, 2.446, 0.752], [4.584, 6.186, 5.992], [7.392, 3.933, 5.385], [7.313, 0.797, 1.549], [9.49, 6.847, 5.295]], "W": [[5.147, 5.583, 10.313], [10.538, 9.523, 0.71], [1.55, 9.102, 5.607]], "Zn": [[6.912, 8.37, 5.913], [2.422, 9.511, 8.613], [8.039, 7.05, 0.357], [10.398, 0.119, 8.541], [1.616, 4.722, 4.958], [1.795, 1.914, 6.992], [5.186, 8.224, 8.786], [2.828, 9.586, 1.136], [5.07, 2.946, 7.249], [10.729, 2.375, 4.134], [2.16, 7.119, 10.421], [5.93, 8.714, 0.858], [3.387, 2.173, 4.631], [8.659, 4.171, 2.815], [7.455, 6.09, 7.773], [5.139, 0.688, 10.005], [5.483, 3.817, 2.07], [8.329, 4.434, 10.328], [10.233, 4.02, 7.188], [6.441, 0.777, 4.816], [4.398, 10.657, 6.973], [1.641, 6.362, 7.252], [4.144, 1.335, 2.043], [1.978, 4.299, 9.355], [6.25, 6.342, 2.966], [1.936, 1.308, 10.13], [3.143, 5.971, 2.732], [8.173, 8.961, 3.085], [2.03, 3.241, 2.01]]}}, "structure_relaxed_by_dft": {"cubic_cell_side_angstrom": 10.62, "positions_angstrom": {"O": [[5.357, 4.284, 5.796], [0.763, 3.322, 7.965], [10.585, 0.556, 10.543], [6.678, 4.831, 0.446], [3.33, 0.626, 0.512], [8.887, 9.962, 1.504], [0.427, 7.844, 4.648], [3.899, 6.951, 9.704], [2.967, 9.387, 6.486], [4.428, 8.894, 1.961], [1.62, 2.791, 5.167], [1.355, 4.734, 2.924], [5.79, 7.257, 7.087], [2.69, 9.046, 3.987], [4.38, 0.678, 3.929], [3.366, 5.312, 7.278], [5.348, 7.329, 4.313], [7.719, 5.724, 5.695], [1.012, 8.123, 7.234], [9.911, 7.508, 0.839], [6.231, 7.253, 10.028], [8.15, 3.75, 7.429], [4.328, 9.904, 8.684], [0.928, 9.538, 1.979], [8.333, 8.446, 4.726], [0.135, 5.557, 6.125], [9.673, 4.444, 1.101], [6.82, 1.97, 5.983], [5.786, 4.953, 8.637], [1.47, 0.571, 8.267], [6.533, 10.264, 10.608], [5.713, 2.012, 1.202], [3.782, 3.153, 2.924], [4.726, 5.682, 1.643], [0.643, 0.047, 5.248], [1.342, 2.99, 0.162], [7.215, 7.546, 1.914], [5.68, 9.812, 5.692], [0.591, 1.896, 2.458], [8.622, 0.386, 7.541], [2.96, 6.052, 4.677], [8.741, 7.579, 7.081], [8.539, 2.122, 2.111], [9.254, 3.233, 4.813], [9.365, 5.952, 3.359], [6.729, 10.359, 3.082], [1.885, 6.883, 1.56], [5.709, 2.013, 8.653], [8.578, 2.378, 9.949], [3.77, 1.963, 6.663], [0.966, 6.108, 9.107], [6.849, 4.334, 3.394], [8.673, 6.014, 9.263], [9.798, 9.035, 9.404], [3.644, 4.365, 10.085], [1.629, 8.986, 10.237]], "Sn": [[10.076, 7.31, 8.488], [4.727, 9.263, 3.907], [7.584, 1.912, 8.069], [0.149, 5.996, 1.962], [10.112, 2.364, 0.826], [4.577, 6.128, 5.864], [7.303, 3.81, 5.378], [7.267, 0.8, 1.4], [9.371, 6.807, 5.21]], "W": [[5.043, 5.52, 10.232], [10.415, 9.377, 0.637], [1.51, 9.124, 5.359]], "Zn": [[7.052, 8.486, 6.139], [2.362, 9.429, 8.427], [7.966, 6.824, 0.301], [10.219, 0.181, 8.422], [1.524, 4.7, 4.873], [1.831, 2.049, 7.004], [5.129, 8.189, 8.662], [2.768, 9.438, 1.242], [4.731, 3.472, 7.564], [0.095, 1.895, 4.295], [2.136, 7.082, 10.317], [5.91, 8.6, 0.807], [3.569, 2.39, 4.743], [8.751, 4.016, 2.928], [7.33, 5.95, 7.705], [4.984, 0.716, 9.951], [5.532, 3.762, 2.023], [8.259, 4.267, 10.077], [10.024, 3.821, 6.75], [6.438, 0.75, 4.681], [4.448, 0.174, 6.929], [1.747, 6.224, 7.163], [4.116, 1.318, 2.126], [1.763, 4.233, 9.304], [6.303, 6.228, 2.958], [1.903, 1.242, 10.033], [3.146, 5.976, 2.747], [8.1, 8.879, 2.969], [2.057, 3.123, 2.077]]}}, "run_times": ["r²SCAN response to a field in our DFT code, 4 runs (97 to 103 atoms): 32 to 37 s each on one H100."]}